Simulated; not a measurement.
{"formula": "Ba3SrSi2", "space_group": "Pmc2_1", "property": "Pockels effect", "method": {"name": "r²SCAN perturbation theory for χ⁽²⁾, the Raman tensors, the Born charges and the vibrations at Γ, in a clamped cell at 0 K and at low optical frequency", "program": "The DFT code, with our own scripts for combining those by Veithen, Gonze and Ghosez's formula", "known_error": "The error of these figures isn't known, since our tests against measurement counted no such run."}, "caution": "Some of these results are doubtful; see the notes after them.", "structure": {"cell": {"a": 5.372, "b": 10.114, "c": 8.278}, "sites": [["Ba", "2a", 0, 0.0798, 0], ["Ba", "2a", 0, 0.3345, 0.3673], ["Ba", "2b", 0.5, 0.1685, 0.6642], ["Sr", "2b", 0.5, 0.4166, 0.0308], ["Si", "2a", 0, 0.3514, 0.7741], ["Si", "2b", 0.5, 0.1528, 0.2586]], "relaxed_in": "r²SCAN", "starting_structure": "a calculated one from the Alexandria database"}, "values": {"largest_r_pm_per_V": null, "largest_n3r_pm_per_V": null, "largest_n3r_over_the_permittivity_along_the_field_pm_per_V": null}, "ground_state": {"method": "r²SCAN", "program": "dft", "energy_above_hull_meV_per_atom": 34, "magnetic_order": "none"}, "notes_on_the_results": {"notes": ["This run failed a check, so its figures are only in these notes, as calculated, and aren't given as values. In r²SCAN the least direct gap is only 0.41 eV, under our limit of 0.7 eV, below which a response of third order depends strongly on the gap, and may not be converged.", "The electrons' response keeps r²SCAN's own gap, which is about 0.4 eV on its k-mesh, though a mesh can miss the band edges. The cell is clamped, as above its acoustic resonances, so the part that a piezoelectric strain adds is left out.", "r in pm/V, with its electrons' and its ions' parts in brackets, and x, y and z along a, b and c: r₃₃ = +7.45 (+5.97, +1.48), r₂₃ = +3.99 (+1.77, +2.22), r₄₂ = +2.24 (+1.71, +0.52), r₁₃ = +1.24 (+0.74, +0.50), r₅₁ = +0.80 (+0.69, +0.11), and symmetry gives the rest.", "The largest coefficient for any polarisation of the light and direction of the field is 7.45 pm/V, for light polarised along c and a field along c. The clamped permittivity along that field is 31.9.", "Of that coefficient, taken as positive, the electrons give +5.97 pm/V and the ions +1.48. The ions' largest parts come from the vibrations at 51 cm⁻¹ (+0.72 pm/V, with its kinetic energy 81% on Ba and 15% on Sr), 156 cm⁻¹ (+0.44 pm/V, with 86% on Si and 11% on Ba) and 48 cm⁻¹ (−0.43 pm/V, with 54% on Ba and 41% on Sr).", "The electrons' refractive index n at low frequency is 3.827 for light polarised along a, 3.903 along b and 3.968 along c. A field E changes the refractive index n by −n³rE/2.", "The product n³r reaches 465 pm/V, for about the same light and field as r.", "The ratio of n³r to the clamped permittivity along the field reaches 14.6 pm/V, for about the same light and field as r.", "The remaining notes are on the crystal's structure and ground state.", "In r²SCAN, a gap as narrow as this crystal's is often half the real one, or less."]}, "run_times": {"this_property": ["r²SCAN DFPT Raman tensors and χ⁽²⁾ with their ground state (12 atoms, 45 k-points, 576-point k-mesh for the density and further k-points of its own for the field's response): 31 min on 16 vCPUs (Intel Xeon).", "r²SCAN DFPT Γ-point phonons, permittivity and Born charges with their ground state (12 atoms, 90 k-points, 350-point k-mesh for the density and further k-points of its own for the field's response): 5.8 min on 16 vCPUs (AMD EPYC).", "Together these used 9.9 vCPU-hours."]}}